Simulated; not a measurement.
{"formula": "Ca4Ta2O9", "space_group": "P2_1/c", "property": "large polarons", "method": {"name": "r²SCAN, by Fröhlich's model and Feynman's solution of it, from the band masses, the Born charges and the vibrations at Γ", "program": "dft", "known_error": "In our tests on six simple semiconductors and halides, the electrons' coupling lay within 20% of the value that follows from measurements in five (listed by Devreese, arXiv:cond-mat/0004497) and was half of it in CuCl (whose measured phonon we took from memory), and holes, edges of d or f bands and compounds of Pb, Bi or Po weren't tested."}, "notes": ["Spin–orbit coupling is left out. Where an edge is made of the levels of Ta, other than s levels, it can change that carrier's mass severalfold, and the other values change with the mass.", "Masses are in electron masses, at the polar phonons' energy from each band edge, and α is the Fröhlich coupling. The model leaves out short-range forces, which can trap a carrier whatever its α.", "Here k is in the reciprocal vectors of the cell that is given.", "The remaining notes are on the crystal's structure and ground state.", "In a wide-gap oxide of Ti, V, Nb, Ta, Mo or W, the gap in r²SCAN is typically 0 to 15% below the measured edge of absorption, by our tests."], "structure": {"cell": {"a": 9.807, "b": 5.519, "c": 17.046, "beta": 124.04}, "sites": [["Ca", "2a", 0, 0, 0], ["Ca", "2d", 0.5, 0, 0.5], ["Ca", "4e", 0.0463, 0.0196, 0.395], ["Ca", "4e", 0.2855, 0.5033, 0.7709], ["Ca", "4e", 0.3773, 0.0183, 0.0715], ["Ta", "4e", 0.174, 0.5079, 0.3358], ["Ta", "4e", 0.3322, 0.5105, 0.1641], ["O", "4e", 0.0458, 0.699, 0.7498], ["O", "4e", 0.1226, 0.6154, 0.4238], ["O", "4e", 0.172, 0.1702, 0.5533], ["O", "4e", 0.1979, 0.7039, 0.6293], ["O", "4e", 0.2236, 0.0923, 0.735], ["O", "4e", 0.2638, 0.2103, 0.4038], ["O", "4e", 0.378, 0.6783, 0.3987], ["O", "4e", 0.4434, 0.6183, 0.1069], ["O", "4e", 0.48, 0.2089, 0.2176]], "relaxed_in": "r²SCAN", "starting_structure": "a calculated one from the Materials Project"}, "values": {"electron_frohlich_coupling": 3.37, "electron_polaron_binding_meV": 244, "electron_polaron_mass_m_e": 3.1, "hole_frohlich_coupling": null, "hole_polaron_binding_meV": null, "hole_polaron_mass_m_e": null, "mean_longitudinal_polar_phonon_meV": 69}, "ground_state": {"method": "r²SCAN", "program": "dft", "energy_above_hull_meV_per_atom": 0, "magnetic_order": "none"}, "notes_on_the_results": {"notes": ["ε∞ is 4.00 and ε₀ is 27.3, and 1/ε∞ − 1/ε₀, as a mean over directions, is 0.212. The longitudinal polar modes that screen most lie between 37 and 93 meV.", "Electrons, at Γ: the conductivity mass is 1.5, and α uses ⟨√m⟩² = 1.2. Summed over the polar modes, α is 3.37, and with a mean phonon of 69 meV the length √(ħ/2mω) is 6.7 Å. The polaron is bound by 244 meV, and its mass is 3.1.", "Holes, at Γ: the conductivity mass is 21, and α uses ⟨√m⟩² = 9.3. Summed over the polar modes, α is 9.30, and with a mean phonon of 69 meV the length √(ħ/2mω) is 2.4 Å. The polaron is bound by 836 meV, and its mass is 2200. With the band's anisotropy, the coupling adds to the polaron's mass, to first order, as α = 11.90 would in a round band. By direction and band, the masses run from about 3.4 to 31 or more, so one mass stands for them only roughly. The polaron's binding and mass are unsure, since so strongly coupled a carrier may well trap itself and hop, which a large polaron's model doesn't describe. The conductivity mass and the polaron's mass are unsure, since they depend on how the band is interpolated and averaged between the calculated directions. None of these numbers for the holes counts as a value, since in some directions their band turns back short of the energy at which its mass is fitted, so that the fitted masses jump from one direction to the next, and since in r²SCAN another valley at a point near k = (0.39, 0.41, −0.52), or a flat stretch of the band, lies within 0.05 eV of their edge, and the model leaves that out.", "Each band within 0.12 eV of an edge is calculated out to 0.4 Å⁻¹ from it, and interpolated smoothly between the calculated directions. The conductivity mass is from the carriers' mean squared speed in those bands, by Boltzmann's weights. Their kT is set to two fifths of the phonons' energy, so that a parabolic band's current would be carried at that energy.", "For the coupling and the range of masses, a band is taken as a parabola in each direction, which understates α and the polaron's mass where it flattens further out. Where it doesn't reach the phonons' energy, the parabola is fitted where it comes nearest to that, and is rough. In the coupling, a split-off band counts by its Boltzmann factor at 300 K, or is left out if it's over 0.04 eV away and flat in some direction. A polaron's mass is the conductivity mass times the factor that Feynman's whole solution gives for the ellipsoid that best fits its band."]}, "run_times": {"this_property": ["r²SCAN DFPT Γ-point phonons, permittivity and Born charges with their ground state (60 atoms, 16 k-points, further k-points of its own for the field's response): 6.3 min on 16 vCPUs (AMD EPYC).", "r²SCAN single point with band energies, 3 runs (60 atoms, 16 k-points): from 29 s (bands at 30 k-points) to 89 s (bands at 105 k-points) on 16 vCPUs, summing to 2.6 min.", "Together these used 2.4 vCPU-hours."]}}